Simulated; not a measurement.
{"formula": "Sr8PdAu2", "space_group": "C2/m", "property": "Bader charges", "method": {"name": "r²SCAN, with Bader's analysis of the density", "program": "our DFT code", "known_error": "In our tests on over 100 crystals, our DFT code's and VASP's mean charges of an element differed by 0.01 e in the median, and by about 0.3 e at most, in perchlorates, where our DFT code's match a calculation with all the electrons."}, "notes": ["Sites are numbered by element in the order of the structure's list, and are given only where an element's atoms differ by 0.05 e or more.", "A Bader charge is not an oxidation state: in a salt it's usually smaller, and in an alloy it also counts how the atoms share the space.", "Our own script averages the atoms' charges, and gives any maximum of the density on a bond between two like atoms of a non-metal or metalloid to those atoms.", "Electrons between the atoms, as in an electride, count as an atom's unless the density has a maximum there.", "The values leave out spin–orbit coupling."], "values": {"mean_charges_e": {"Sr": 0.96, "Pd": -2.63, "Au": -2.52}, "charges_of_unlike_sites_e": {"Sr1": 0.81, "Sr2": 0.9, "Sr3": 1.06}, "mean_basin_volumes_Å3": {"Sr": 34.2, "Pd": 62.3, "Au": 64.3}}, "structure": {"cell": {"a": 13.513, "b": 9.655, "c": 7.477, "beta": 107.71}, "sites": [["Sr", "4i", 0.135, 0, 0.7497], ["Sr", "4i", 0.4219, 0, 0.2332], ["Sr", "8j", 0.1457, 0.2058, 0.253], ["Pd", "2a", 0, 0, 0], ["Au", "4i", 0.3139, 0, 0.5527]], "relaxed_in": "r²SCAN", "starting_structure": "a calculated one from the Alexandria database"}, "ground_state": {"method": "r²SCAN", "program": "our DFT code", "energy_above_hull_meV_per_atom": 21, "magnetic_order": "none"}, "run_times": {"this_property": ["Our DFT code, r²SCAN single point with Bader charges (11 atoms, 196 k-points): 26 s on 16 vCPUs (AMD EPYC)."]}}